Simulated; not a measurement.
{"formula": "LiPd2Sn", "space_group": "Fm-3m", "property": "Mössbauer parameters", "of": {"nucleus": "119Sn"}, "method": {"name": "r²SCAN", "program": "dft", "known_error": "In our tests its isomer shifts missed 27 measured ones by 0.12 mm/s on average, and its splittings were typically a quarter off, and too large for tin(II)."}, "notes": ["The parameters are for atoms at rest. Velocities are for the γ ray of 23.87 keV.", "The isomer shift is against CaSnO₃ or SnO₂, from the density at the nucleus by a straight line that is fitted to the measured shifts of 27 sites. How well it ranks similar crystals hasn't been tested.", "The values leave out spin–orbit coupling."], "values": {"sites": {"Sn": {"isomer_shift_mm_per_s": 1.46, "quadrupole_splitting_mm_per_s": 0}}}, "structure": {"cell": {"a": 6.293}, "sites": [["Li", "4a", 0, 0, 0], ["Pd", "8c", 0.25, 0.25, 0.25], ["Sn", "4b", 0.5, 0.5, 0.5]], "relaxed_in": "r²SCAN", "starting_structure": "a measured one from the Crystallography Open Database"}, "ground_state": {"method": "r²SCAN", "program": "dft", "energy_above_hull_meV_per_atom": 0, "magnetic_order": "none"}, "notes_on_the_results": {"notes": ["By Löwdin's projections, Sn's valence shell holds 1.36 s and 2.97 p electrons. These counts move charge from anions to cations, so they compare only between sites with like neighbours, and to about 0.03 electron. In a few test crystals an s electron was worth about +3.6 mm/s of shift, and a p electron −0.4."]}, "run_times": {"this_property": ["r²SCAN single point with electric field gradients, 2 runs (4 atoms): 8 s (18×18×18 k-mesh) and 12 s (25×25×25 k-mesh) on 4 vCPUs (AMD EPYC).", "r²SCAN single point (4 atoms, 15×15×15 k-mesh): 6 s on 4 vCPUs (AMD EPYC).", "Together these used 1.7 vCPU-minutes."]}}